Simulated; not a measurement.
{"formula": "Ni5ZnTe", "space_group": "P4/mmm", "property": "optical response and colour of a metal", "method": {"name": "r²SCAN", "program": "dft", "known_error": "In our tests on 21 metals, its reflectance near 633 nm missed the measured one by 4 percentage points in the median, but by 19 to 28 in copper, TiN and AuAl₂, and in an earlier test by 38 in VN."}, "notes": ["The spectrum is that of independent particles, without local fields or spin–orbit coupling. The free electrons' damping isn't calculated, but taken as 0.1 eV. The transitions between bands are smeared by 0.1 eV, and their lifetimes, which would smooth peaks and dips, are left out.", "A reflectance is a flat surface's at normal incidence, and the colour is that of its mirror reflection in daylight. They and ε are means over polarisations. The film is free-standing and has that mean ε, and the sunlight is AM1.5G. The sphere is far smaller than the wavelength, and a value for a range is a mean over photon energy.", "The lowest plasmon is taken as the first energy at which ε₁ rises through zero with an ε₂ under 2, or under 5 if that zero is sharp. The strongest peak of energy loss can lie far higher. Over 8 eV ε₁ often grazes zero, so the plasmon can be many eV wide, and another zero could have counted. Its energy hasn't been tested against measurement."], "structure": {"cell": {"a": 3.619, "c": 6.918}, "sites": [["Ni", "1a", 0, 0, 0], ["Ni", "4i", 0, 0.5, 0.2453], ["Zn", "1c", 0.5, 0.5, 0], ["Te", "1b", 0, 0, 0.5]], "relaxed_in": "r²SCAN", "starting_structure": "a calculated one from the Alexandria database"}, "values": {"unscreened_plasma_energy_of_free_electrons_eV": 2.28, "least_unscreened_plasma_energy_over_polarisations_eV": 2.07, "polarisation_of_plasmon_and_onset": "along c", "lowest_plasmon_eV": 17.44, "interband_onset_eV": null, "reflectance_percent": {"450 nm": 55, "550 nm": 66, "633 nm": 69, "650 nm": 69}, "permittivity_at_633_nm": {"ε1": -14, "ε2": 20}, "interband_ε2": {"0.5 eV": 96, "0.75 eV": 113, "1 eV": 85, "1.25 eV": 55, "1.5 eV": 33, "2 eV": 19, "3 eV": 9.4, "5 eV": 7.1}, "plasmonic_quality_−ε1/ε2_at_633_nm": 0.69, "colour_CIELAB": {"L*": 85, "a*": -1, "b*": 9, "C*": 9}, "sunlight_absorbed_by_an_opaque_piece_percent": 32, "daylight_through_a_10_nm_film_percent": 26, "width_of_hyperbolic_range_eV": 0.0, "absorption_of_a_small_sphere_in_water_um2_per_um3": {"400 to 700 nm": 20, "700 to 1350 nm": 3.2}, "mean_interband_ε2_from_800_to_2500_nm": 77}, "ground_state": {"method": "r²SCAN", "program": "dft", "energy_above_hull_meV_per_atom": 104, "magnetic_order": "none"}, "notes_on_the_results": {"notes": ["The free electrons' plasma energy is 2.28 eV (2.1 across c and 2.7 along c). The plasmon is given for light polarised along c, where the crystal conducts best. That polarisation's ε₁ first rises through zero at 0.21 eV, but with an ε₂ of 83 that is too damped to count as a plasmon. The lowest zero that is sharp, or has little loss, is the plasmon at 17.44 eV.", "Up to 8 eV, the mean ε₂ of the transitions between bands has local peaks of 113 at 0.7 eV, 7.9 at 4.8 eV and 6.7 at 6.2 eV. For light polarised along c, the ε₂ of the transitions between bands is already over 1 at 0.3 eV, the lowest energy that is looked at, so no onset is given. A clear window, in which it stays under 1 just above the plasmon, is looked for only where the plasmon lies under 5 eV.", "At 633 nm, depending on the polarisation, it reflects 65% across c and 75% along c, a contrast of 10 points.", "The absorption of a small sphere of it in water has no strong, clear peak between 0.5 and 5 eV, but rises to 66 μm² per μm³ by 5 eV. The sphere's plasmon needs ε₁ near −3.5 and a small ε₂.", "From 3.79 eV to 4.78 eV, ε₁ is negative for one polarisation and positive for another, and that is the widest of several such stretches. But to count as hyperbolic it has to be larger in size than ε₂ in both, and no such range is 0.05 eV wide. Within that stretch it comes nearest at 4.47 eV, where ε is 1.9 + 7.0i across c and −1.5 + 5.6i along c."]}, "run_times": {"this_property": ["r²SCAN single point with independent-particle optics (7 atoms, 648 k-points, 324-point k-mesh for the optics, 115 bands, k·p interpolation between the k-points): 60 s on 4 vCPUs (AMD EPYC)."]}}